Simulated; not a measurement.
{"formula": "EuRuCdH6", "space_group": "F-43m", "property": "relaxed structure and formation energy", "method": {"name": "r²SCAN", "program": "dft", "known_error": "On compounds other than oxides and halides in our tests, it missed measured formation enthalpies by 0.06 eV per atom and volumes by 1.6% on average. Its competing phases and elements may have used any of our builds. Put on one zero, their energies agreed within 0.13 meV per atom in nine of ten, but about one magnetic run in fifty ended in another state."}, "notes": ["A learned potential took the relaxation's first steps, and DFT finished it. No distortion of lower symmetry was looked for, except any that an order of spins or orbitals brings, so the crystal may be unstable against one.", "The hull is built from a list of measured and predicted phases of these elements, in the same method. Most of those were relaxed by a learned potential and then loosely by DFT, which in a few left the potential's cell as it was.", "In our tests the cohesive energies of 22 transition metals missed by 0.4 eV per atom on average, and a compound carries its elements' errors in proportion.", "The formation energy leaves out zero-point energy, which matters with so much hydrogen.", "Our list of phases has no other structure of this formula, so none was compared.", "r²SCAN can make the volume of a compound of divalent Eu 5% too small.", "r²SCAN can choose the wrong magnetic order, or give one to a crystal that really has none."], "caution": "Some of these results are doubtful; see the notes after them.", "values": {"formation_energy_eV_per_atom": -0.364, "energy_above_hull_meV_per_atom": 0, "cohesive_energy_eV_per_atom": 2.98, "band_gap_eV": 0.28, "gap_is_direct": false, "least_direct_gap_eV": 0.31, "density_g_per_cm3": 6.82, "volume_Å3_per_atom": 10.05, "magnetic_order": "ferromagnetic", "kind_of_order_is_decided_in_this_method": false, "net_moment_μB_per_formula_unit": 7.0, "dimensions_of_bonding": 3, "is_polar": false, "nearest_neighbours_Å": {"Ru–H": 1.7, "Cd–H": 2.52, "Eu–H": 2.52}, "neighbours": {"Eu": "12 H at 2.52 Å and 4 Ru at 3.09 Å [EuH₁₂ cuboctahedron]", "Ru": "6 H at 1.70 Å, 4 Cd at 3.09 Å and 4 Eu at 3.09 Å [RuH₆ octahedron]", "Cd": "12 H at 2.52 Å and 4 Ru at 3.09 Å [CdH₁₂ cuboctahedron]", "H": "1 Ru at 1.70 Å, 2 Eu at 2.52 Å and 2 Cd at 2.52 Å"}, "shortest_distances_of_other_pairs_Å": {"Eu–Cd": 3.56}, "lowest_mixture_of_other_formulas": [{"formula": "RuCd2H6", "space_group": "R-3", "share_of_atoms": 0.5, "formation_energy_eV_per_atom": -0.02, "structure_is_from": "our own calculations"}, {"formula": "Eu2RuH6", "space_group": "Fm-3m", "share_of_atoms": 0.5, "formation_energy_eV_per_atom": -0.682, "structure_is_from": "the Materials Project"}], "energy_above_that_mixture_meV_per_atom": -13}, "structure": {"cell": {"a": 7.126}, "sites": [["Eu", "4a", 0, 0, 0], ["Ru", "4c", 0.25, 0.25, 0.25], ["Cd", "4b", 0.5, 0.5, 0.5], ["H", "24g", 0.0114, 0.25, 0.25]], "relaxed_in": "r²SCAN", "before_relaxation": {"source": "a calculated one, made by putting other elements into a structure from the Materials Project or the Crystallography Open Database and relaxing it with the learned potential PET-OMat", "space_group": "F-43m", "cell": {"a": 7.176}, "sites": [["Eu", "4a", 0, 0, 0], ["Ru", "4c", 0.25, 0.25, 0.25], ["Cd", "4b", 0.5, 0.5, 0.5], ["H", "24g", 0.0111, 0.25, 0.25]]}}, "notes_on_the_results": {"notes": ["Through its 12 H, Eu shares faces with 4 Ru and 6 Cd, and corners with 12 Eu. Through its 6 H, Ru shares faces with 4 Eu and 4 Cd. Through its 12 H, Cd shares faces with 6 Eu and 4 Ru, and corners with 12 Cd.", "The formation energy is relative to distorted bcc Eu (antiferromagnetic in r²SCAN), hcp Ru, hcp Cd and H₂ molecules.", "The magnetic order is undecided, since the lowest states are too close to rank with confidence.", "The gap depends on the order: in r²SCAN and on the same k-points, another state, with opposed spins and no net moment, has a gap that is 0.09 eV wider.", "The band gap is indirect, from L to X. Both edges of the gap belong to the majority spin. The least direct gap within one spin lies at X. r²SCAN puts europium's filled 4f states too high, so the real gap may be much wider than r²SCAN's."]}, "run_times": {"relaxation_and_ground_state": ["r²SCAN single point, 7 runs (spin-polarised): from 6 s (9 atoms, 6×6×6 k-mesh, light settings) to 29 s (18 atoms, 108 k-points, light settings) on 4 vCPUs (Intel Xeon), summing to 87 s.", "r²SCAN single point, 2 runs (spin-polarised): 16 s (18 atoms, 256 k-points) and 20 s (36 atoms, 64 k-points, light settings) on 16 vCPUs (Intel Xeon).", "r²SCAN relaxation (9 atoms, 6×6×6 k-mesh, spin-polarised, 5 steps): 21 s on 4 vCPUs (Intel Xeon).", "r²SCAN single point with band energies, 3 runs (9 atoms, 8×8×8 k-mesh, spin-polarised): from 17 s (bands at 68 k-points) to 19 s (bands at 25 k-points) on 4 vCPUs (Intel Xeon), summing to 54 s.", "Together these used 20 vCPU-minutes."]}}